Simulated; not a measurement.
{"formula": "KPb2NpBr8", "space_group": "P2/m", "property": "orbital make-up of the electronic states", "method": {"name": "r²SCAN+U (U = 1 eV on Np), with Löwdin's projections of the states", "program": "dft", "known_error": "We haven't tested it with a U on an f shell, and without a U another choice of orbitals often changes a share by 10 to 60% of itself, and typically moves a centre by 0.1 eV, or by 0.3 for an early metal's d and 0.7 for a metal's p."}, "notes": ["The DFT code projects the states on free atoms' orbitals, made orthogonal by Löwdin's method, and our own script averages over energy, so counts and shares are approximate.", "A shell's centre is the mean energy of the middle 80% of its filled states, over all its element's atoms, and its marks are the means around their 10% and 90% points. Its count includes its share of the bonds, so a formally empty shell has one too.", "Energies are from the valence-band top, and states are counted down to −12 eV, or −17 for K 3p, Pb 6s, Pb 6p, Np 6d and Br 4p. A shell may have gaps between its marks, so its centre is a mean and needn't be a level. Weight in a distant band can pull a mark far out, and the centre too.", "The U lowers the filled states of the shell that it acts on and raises the empty ones, so these figures depend on its size.", "In reality the 5f states of Np are much changed by spin–orbit coupling and by correlation, which are left out, so their figures are only a rough guide.", "The shares of the highest filled and the lowest empty state are means over any states that are degenerate with them. Those within 0.3 eV can differ, since a flatter band nearby can outweigh that state.", "The rest of the states lies in shells that aren't named, such as most elements' outer s, or in no orbital, as between the atoms. Most metals' empty p shells aren't projected on, so their neighbours' counts and shares take in part of that weight.", "The d shell of Np is wide enough to take in part of the neighbours' states, so its weight in the filled states can be too high.", "These states are calculated without spin–orbit coupling, which would split Br 4p and Pb 6p.", "The remaining notes are on the crystal's structure and ground state.", "The ground state's moments on neptunium are the spins alone, without the orbital moments that spin–orbit coupling brings. The real moments on neptunium, and their order, may be quite different, or they may vanish.", "With spin–orbit coupling a gap in r²SCAN+U is usually too narrow, so it needn't be nearer the real one than the gap without.", "r²SCAN+U can choose the wrong magnetic order, or give one to a crystal that really has none."], "caution": "The crystal's structure or ground state is in some doubt; see the notes after the results.", "values": {"filled_shells": {"K 3p": {"electrons_per_atom": 6.0, "centre_eV": -12.86, "lower_mark_eV": -12.9, "upper_mark_eV": -12.8}, "Pb 6s": {"electrons_per_atom": 2.0, "centre_eV": -7.23, "lower_mark_eV": -8.3, "upper_mark_eV": -1.6}, "Pb 6p": {"electrons_per_atom": 1.3, "centre_eV": null, "lower_mark_eV": null, "upper_mark_eV": -2.4}, "Np 6d": {"electrons_per_atom": 1.7, "centre_eV": null, "lower_mark_eV": null, "upper_mark_eV": -2.0}, "Np 5f": {"electrons_per_atom": 4.2, "centre_eV": -0.38, "lower_mark_eV": -1.8, "upper_mark_eV": -0.1}, "Br 4p": {"electrons_per_atom": 5.4, "centre_eV": -2.26, "lower_mark_eV": -3.4, "upper_mark_eV": -1.4}}, "shares_within_0.3_eV_of_the_valence_band_top_percent": {"Np 5f": 84, "Br 4p": 14, "Pb 6p": 1, "Pb 6s": 1, "the rest": 1}, "shares_within_0.3_eV_of_the_conduction_band_bottom_percent": {"Np 5f": 72, "Pb 6p": 19, "Br 4p": 3, "Np 6d": 2, "the rest": 4}, "shares_of_the_highest_filled_state_percent": {"Np 5f": 75, "Br 4p": 22, "Pb 6s": 3, "the rest": 1}, "shares_of_the_lowest_empty_state_percent": {"Pb 6p": 67, "Np 6d": 15, "Br 4p": 5, "the rest": 13}, "other_spins_edge_below_the_valence_band_top_eV": 0.88, "other_spins_edge_above_the_conduction_band_bottom_eV": 0.04, "top_and_bottom_have_opposite_spins": false}, "structure": {"cell": {"a": 6.942, "b": 9.184, "c": 7.168, "beta": 90.69}, "sites": [["K", "1a", 0, 0, 0], ["Pb", "2l", 0.5, 0.2456, 0.5], ["Np", "1b", 0, 0.5, 0], ["Br", "2m", 0.2643, 0, 0.6332], ["Br", "2n", 0.2418, 0.5, 0.6663], ["Br", "4o", 0.2501, 0.2741, 0.1497]], "relaxed_in": "r²SCAN+U (U = 1 eV on Np)", "starting_structure": "a calculated one from the Alexandria database"}, "ground_state": {"method": "r²SCAN+U", "program": "dft", "energy_above_hull_meV_per_atom": 42, "magnetic_order": "ferromagnetic", "kind_of_order_is_decided_in_this_method": false}, "notes_on_the_results": {"notes": ["Part of Pb 6p lies far down, among the s bands, which pull its lower mark down to −14.3 eV, and can pull its centre too, which comes out at −4.26 eV, so neither is given as a value.", "Part of Np 6d lies far down, among the s bands, which pull its lower mark down to −14.6 eV, and can pull its centre too, which comes out at −4.35 eV, so neither is given as a value.", "The highest energy at which K 3p holds most of the states is −12.83 eV, and the next band begins 4.85 eV above that.", "The remaining notes are on the crystal's structure and ground state.", "The magnetic order is undecided, since the lowest states are too close to rank with confidence.", "The gap depends on the order: in r²SCAN+U and on the same k-points, another state, with opposed spins and no net moment, has a gap that is 0.09 eV wider.", "The electrons with a U may settle in several states, and this is the lowest that a search found in this cell."]}, "run_times": {"this_property": ["r²SCAN+U single point with density of states (12 atoms, 48 k-points, 384-point k-mesh for the density of states, spin-polarised): 1.9 min on 16 vCPUs (Intel Xeon)."]}}